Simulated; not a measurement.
{"formula": "Li4MnIrO6", "space_group": "C2", "property": "altermagnetism and spin splitting", "method": {"name": "r²SCAN+U (U = 1.7 eV on Mn)", "program": "dft", "known_error": "Its classing of a given order agreed with a second analysis for all 137 antiferromagnets in our tests, so it is as sure as the calculated order and structure."}, "notes": ["In the calculated order, spins are opposed in all of the Ir–Mn pairs at 2.91 Å and in none at 2.93 Å. The real crystal's pattern can be another.", "The values leave out spin–orbit coupling.", "The remaining notes are on the crystal's structure and ground state.", "The ground state's two gaps alone don't show whether spin–orbit coupling has inverted the bands.", "The magnetic orders were compared without spin–orbit coupling, which is strong on Ir, and can change which is lowest.", "r²SCAN+U can choose the wrong magnetic order, or give one to a crystal that really has none."], "caution": "The crystal's structure or ground state is in some doubt; see the notes after the results.", "values": {"is_altermagnet": false, "largest_spin_moment_within_a_sphere_μB": 2.72}, "structure": {"cell": {"a": 5.086, "b": 8.679, "c": 5.051, "beta": 110.23}, "sites": [["Li", "2a", 0, 0, 0], ["Li", "2a", 0, 0.3205, 0], ["Li", "2a", 0, 0.6571, 0], ["Li", "2b", 0, 0.1531, 0.5], ["Mn", "2b", 0, 0.8256, 0.5], ["Ir", "2b", 0, 0.4876, 0.5], ["O", "4c", 0.2281, 0.663, 0.7294], ["O", "4c", 0.2371, 0.8317, 0.2735], ["O", "4c", 0.2388, 0.9785, 0.7326]], "relaxed_in": "r²SCAN+U (U = 1.7 eV on Mn)", "starting_structure": "a calculated one from the Open Quantum Materials Database"}, "ground_state": {"method": "r²SCAN+U", "program": "dft", "energy_above_hull_meV_per_atom": 21, "magnetic_order": "antiferromagnetic"}, "notes_on_the_results": {"notes": ["It isn't an altermagnet, since a translation takes one spin's atoms to the other's, which makes the two spins' bands the same at every k-point. None of the orders that were searched is one.", "The remaining notes are on the crystal's structure and ground state.", "The crystal has moments on Ir, which has no U, and in our tests on such compounds the gap in r²SCAN+U was typically a third of HSE06's."]}}